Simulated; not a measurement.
{"subject": "Segregation of Ti in place of Ni to the coincidence interface of NiAl(110) with Ru(0001)", "series": ["Guests in place of Ni at the coincidence interface of NiAl(110) with Ru(0001), in which the guest changes", "Ti in place of Ni at the interfaces of NiAl (CsCl type), in which the other material or the faces that meet changes"], "method": "Plane-wave PAW r²SCAN, at a cutoff of 480 eV, with no spin–orbit coupling, zero-point energy or entropy. The periodic cell has 172 sites and one guest for every 0.93 nm² of the interface, 8.1 Å from its images. Its size is fixed, and its second interface, whose atoms are held, is 14.3 Å away across the NiAl. The learned potential PET-MAD proposed forms at the interface from 72 starts. r²SCAN relaxed 7 of those forms, mostly the likeliest to be lowest. The perfect crystal, in a cell of 128 sites, was searched likewise. Throughout, the perfect crystal included, the guest replaces one Ni atom. It may prefer another sort of site, which isn't compared here. A guest beside a vacancy wasn't tried, and a large one may lie lower there. Nor was it tried on the sites of the Ru or inside that, where it may lie lower. Relaxations ran to 0.015 eV/Å, looser than the program's default, on 4 k-points with a Gaussian smearing of 0.25 eV. Each energy is a single point on 25 k-points, at a smearing of 0.15 eV, with a search for lower electronic states, extrapolated to no smearing. In those the program solves a few k-points and interpolates to the rest, which isn't its default, and the search's trials take a coarser mesh. The other cells' meshes are about as dense. The other methods are such single points on r²SCAN's lowest structures, scaled to their own volume of NiAl: PBEsol (360 eV, lengths × 0.9993) and RPBE (360 eV, lengths × 1.0186). Neighbours are an element's atoms up to 1.25 times as far as its nearest. A segregation energy is a form's energy less that of the guest's lowest form in the perfect crystal, so a negative one means that the interface binds it. Whether the guest would dissolve or precipitate isn't tested.", "known_errors": "In our tests on 6 cases at interfaces, twice the area moved the lowest segregation energy by 0.04 eV on average (8% of the mean size, and at most 0.11 eV), and the change in the work of separation by 0.07 eV on average (8% of the mean size, and at most 0.18 eV). Harder searches on other potentials found a form over 0.05 eV lower, in the bulk or at the interface, in none of 20 random cases, and on the faces in 4 of 20. None of those tests had a compound wire or SiO2. ", "lab_check": "Too few measurements could be compared to pass or fail our segregation energies at interfaces. Against the only one, a loosely measured enthalpy at Al's interface with Al₂O₃, r²SCAN bound the guest too weakly, by 57% of the measured size.", "clean_interface": {"method": "r²SCAN", "surface_cells_of_wire_and_partner": [8, 15], "angle_between_their_shortest_lattice_vectors_deg": 30.0, "wire_strain_percent": 0, "partner_principal_strains_percent": [-0.2, -2.2], "wire_thickness_A": 14.3, "partner_thickness_A": 8.7, "wire_atoms_in_a_full_layer": 16, "wire_atoms_added_at_the_interface": 0, "wires_outer_layers": [{"atoms": 16, "spacing_from_the_partners_first_layer_A": 2.24}], "pairs_across_the_interface": {"Al-Ru": {"shortest_A": 2.43, "within_3.2_A": {"pairs_per_nm2": 25.9, "mean_A": 2.75}}, "Ni-Ru": {"shortest_A": 2.44, "within_3.24_A": {"pairs_per_nm2": 24.8, "mean_A": 2.77}}}, "work_of_separation_J_m2": 3.7, "work_of_parting_one_layer_within_the_wire_J_m2": 3.58, "found_by": "learned potentials' searches over translations and the number of the wire's formula units, with the lowest forms relaxed in r²SCAN. The orientation and termination were chosen, and the interface was kept sharp."}, "in_the_perfect_crystal": [{"form": "in place of Ni", "r²SCAN": {"site_without_the_guest": {"neighbours": "8 Al at a mean 2.48 Å and 6 Ni at a mean 2.86 Å", "Voronoi_volume_A3": 11.7}, "guest_to_neighbours_A": {"Al": [2.6, 2.6, 2.6, 2.6, 2.6, 2.6, 2.6, 2.6], "Ni": [2.83, 2.83, 2.83, 2.83, 2.84, 2.84]}, "guest_Voronoi_volume_A3": 12.9, "largest_move_of_the_host_A": 0.12, "guest_Bader_charge_e": 0.86, "guest_Hirshfeld_moment_muB": 0.91}, "PBEsol": {"guest_Hirshfeld_moment_muB": 0.0}, "RPBE": {"guest_Hirshfeld_moment_muB": 0.11}}], "at_the_interface": [{"form": "in place of Ni, 1.3 Å from the plane", "such_places_per_nm2": 1.08, "r²SCAN": {"site_without_the_guest": {"neighbours": "6 Al at a mean 2.48 Å, 1 Ru at a mean 2.45 Å and 4 Ni at a mean 2.71 Å", "Voronoi_volume_A3": 12.2}, "guest_off_that_site_A": 0.49, "guest_to_neighbours_A": {"Ru": [2.22], "Ni": [2.59, 2.85, 3.01, 3.01], "Al": [2.71, 2.75, 2.75, 2.76, 2.77, 2.78]}, "guest_Voronoi_volume_A3": 14.5, "largest_move_of_the_host_A": 0.3, "guest_Bader_charge_e": 1.22, "guest_Hirshfeld_moment_muB": 0.0, "segregation_energy_eV": -1.96}, "PBEsol": {"guest_Hirshfeld_moment_muB": 0.0}, "RPBE": {"guest_Hirshfeld_moment_muB": 0.0}}, {"form": "in place of Ni, 1.2 Å from the plane (the roomiest site)", "such_places_per_nm2": 1.08, "r²SCAN": {"site_without_the_guest": {"neighbours": "6 Al at a mean 2.51 Å, 3 Ru at a mean 2.85 Å and 3 Ni at a mean 2.69 Å", "Voronoi_volume_A3": 12.5}, "guest_to_neighbours_A": {"Ru": [2.27], "Ni": [2.48, 2.94, 2.94, 3.07], "Al": [2.66, 2.72, 2.73, 2.76, 2.76, 2.78]}, "guest_Voronoi_volume_A3": 13.9, "largest_move_of_the_host_A": 0.23, "guest_Bader_charge_e": 1.2, "guest_Hirshfeld_moment_muB": 0.0, "segregation_energy_eV": -1.91}}, {"form": "in place of Ni, 1.1 Å from the plane", "such_places_per_nm2": 1.08, "r²SCAN": {"site_without_the_guest": {"neighbours": "6 Al at a mean 2.51 Å, 3 Ni at a mean 2.71 Å and 3 Ru at a mean 2.70 Å", "Voronoi_volume_A3": 12.3}, "guest_to_neighbours_A": {"Ru": [2.32, 2.64, 2.65], "Ni": [2.48, 2.95, 2.95], "Al": [2.69, 2.71, 2.71, 2.73, 2.73, 2.84]}, "guest_Voronoi_volume_A3": 13.5, "largest_move_of_the_host_A": 0.26, "guest_Bader_charge_e": 1.19, "guest_Hirshfeld_moment_muB": 0.0, "segregation_energy_eV": -1.87}}, {"form": "in place of Ni, 1.2 Å from the plane", "such_places_per_nm2": 1.08, "r²SCAN": {"site_without_the_guest": {"neighbours": "6 Al at a mean 2.50 Å, 1 Ru at a mean 2.44 Å and 4 Ni at a mean 2.76 Å", "Voronoi_volume_A3": 12.4}, "guest_off_that_site_A": 0.4, "guest_to_neighbours_A": {"Ru": [2.25, 2.8], "Ni": [2.45, 2.94, 2.95], "Al": [2.65, 2.71, 2.71, 2.77, 2.78, 2.83]}, "guest_Voronoi_volume_A3": 13.8, "largest_move_of_the_host_A": 0.27, "guest_Bader_charge_e": 1.19, "guest_Hirshfeld_moment_muB": 0.0, "segregation_energy_eV": -1.86}}, {"form": "in place of Ni, 1.1 Å from the plane", "such_places_per_nm2": 1.08, "r²SCAN": {"site_without_the_guest": {"neighbours": "6 Al at a mean 2.50 Å, 3 Ni at a mean 2.73 Å and 3 Ru at a mean 2.67 Å", "Voronoi_volume_A3": 12.2}, "guest_to_neighbours_A": {"Ru": [2.32, 2.67, 2.68], "Ni": [2.5, 2.91, 2.91], "Al": [2.67, 2.71, 2.71, 2.72, 2.72, 2.79]}, "guest_Voronoi_volume_A3": 13.5, "largest_move_of_the_host_A": 0.37, "guest_Bader_charge_e": 1.19, "guest_Hirshfeld_moment_muB": 0.0, "segregation_energy_eV": -1.69}}, {"form": "in place of Ni, 1.1 Å from the plane", "such_places_per_nm2": 1.08, "r²SCAN": {"site_without_the_guest": {"neighbours": "6 Al at a mean 2.47 Å, 3 Ru at a mean 2.69 Å and 3 Ni at a mean 2.79 Å", "Voronoi_volume_A3": 12.2}, "guest_off_that_site_A": 0.32, "guest_to_neighbours_A": {"Ru": [2.48, 2.5, 2.5], "Ni": [2.62, 3.0, 3.0, 3.25], "Al": [2.67, 2.67, 2.69, 2.69, 2.75, 2.86]}, "guest_Voronoi_volume_A3": 13.6, "largest_move_of_the_host_A": 0.37, "guest_Bader_charge_e": 1.17, "guest_Hirshfeld_moment_muB": 0.0, "segregation_energy_eV": -1.34}}, {"form": "in place of Ni, 3.1 Å from the plane (the tightest site)", "such_places_per_nm2": 2.16, "r²SCAN": {"site_without_the_guest": {"neighbours": "8 Al at a mean 2.49 Å and 6 Ni at a mean 2.86 Å", "Voronoi_volume_A3": 11.8}, "guest_to_neighbours_A": {"Al": [2.59, 2.6, 2.62, 2.63, 2.63, 2.63, 2.68, 2.68], "Ni": [2.64, 2.71, 2.82, 2.83, 2.93, 2.94]}, "guest_Voronoi_volume_A3": 13.1, "largest_move_of_the_host_A": 0.24, "guest_Bader_charge_e": 0.97, "guest_Hirshfeld_moment_muB": 0.58, "segregation_energy_eV": -0.2}}], "lowest_form": {"segregation_energy_eV": {"r²SCAN": -1.96, "PBEsol": -1.85, "RPBE": -1.73}, "agreement": "The methods agree on the sign. In r²SCAN, PBEsol and RPBE the interface binds the guest. They span 0.23 eV, or 12% of the largest."}, "cohesion": {"method": "The cell is parted between its two materials by 13 Å of vacuum, with a dipole correction, and relaxed. The change in the work of separation is the guest's energy on the faces less that in its lowest form at the interface (Rice and Wang's measure), so a positive one strengthens it and a negative one embrittles it. This is ideal brittle parting, with no plasticity, and it matters only as far as the guest gathers there. r²SCAN relaxed 3 of the potential's forms on the faces. The two materials stay joined at the cell's second interface.", "lab_check": "This sort missed its lab check, of the sign of a guest's effect on adhesion. With the guest in the lowest form that counted on either face, r²SCAN (in some cases r²SCAN+rVV10) had the right sign in 12 of 13 cases where it lowers a measured adhesion, and in 6 of 11 where it raises one (3 of 11 before we found values on oxides' faces unsound, and stopped counting them). With the guest kept on the wire's face those were 9 of 13 and 9 of 11. Most of the measurements are loose, and a bare face can be far more reactive than a real one.", "doubts": ["Some of these results are doubtful; see the notes after them."], "with_the_guest_on_the_face_of_the_wire": {"form": "in place of Ni, 0.3 Å beyond the outermost plane of the face of NiAl", "r²SCAN": {"site_without_the_guest": {"neighbours": "6 Al at a mean 2.46 Å and 4 Ni at a mean 2.83 Å"}, "guest_off_that_site_A": 0.5, "guest_to_neighbours_A": {"Al": [2.67, 2.67, 2.67, 2.68, 2.78, 2.78], "Ni": [2.86, 2.87, 3.12, 3.12]}, "largest_move_of_the_host_A": 0.18, "guest_Bader_charge_e": 0.88, "guest_Hirshfeld_moment_muB": 1.17, "change_in_work_function_eV": -0.21, "segregation_energy_eV": -1.01}, "PBEsol": {"guest_Hirshfeld_moment_muB": 0.0}, "RPBE": {"guest_Hirshfeld_moment_muB": 0.59}, "change_in_work_of_separation_eV_per_guest": {"r²SCAN": 0.96, "PBEsol": 1.0, "RPBE": 0.96}, "at_this_coverage": {"r²SCAN": {"J_m2": 0.17, "percent_of_the_clean_work": 4.5}}, "agreement": "The methods agree on the sign. In r²SCAN, PBEsol and RPBE it raises the work of this parting, which isn't the easiest. They span 0.04 eV, or 4% of the largest."}, "with_the_guest_on_the_face_of_the_other_material": {"form": "1.8 Å beyond the outermost plane of the face of Ru, with one Ni site left empty on the other face", "r²SCAN": {"site_without_the_guest": {"neighbours": "6 Al at a mean 2.46 Å and 4 Ni at a mean 2.83 Å"}, "guest_to_neighbours_A": {"Ru": [2.35, 2.36, 2.37]}, "largest_move_of_the_host_A": 0.1, "guest_Bader_charge_e": 1.12, "guest_Hirshfeld_moment_muB": 0.0, "change_in_work_function_eV": -0.9, "segregation_energy_eV": -1.53}, "PBEsol": {"guest_Hirshfeld_moment_muB": 0.0}, "RPBE": {"guest_Hirshfeld_moment_muB": 0.0}, "change_in_work_of_separation_eV_per_guest": {"r²SCAN": 0.43, "PBEsol": 0.37, "RPBE": 0.51}, "at_this_coverage": {"r²SCAN": {"J_m2": 0.07, "percent_of_the_clean_work": 2.0}}, "agreement": "The methods agree on the sign. In r²SCAN, PBEsol and RPBE it raises the work of separation of the interface. They span 0.14 eV, or 27% of the largest."}, "notes_on_the_results": {"doubts": ["The clean NiAl parts more easily within itself, so this isn't where the joint would break, and its own atoms may also gain by staying on the other face."]}}, "structure": {"about": "The lowest form at the interface, relaxed in r²SCAN, in Å, from the guest outwards. The interface is normal to z.", "cell": [[0.0, 8.099, 0.0], [-11.454, -4.05, 0.0], [-1.27, 0.0, 22.998]], "atoms": "Ti 0.00 0.00 0.00; Ru -0.21 0.00 2.21; Ni 2.57 0.00 -0.29; Al 1.34 0.00 -2.36; Al -1.64 -2.19 -0.25; Al -1.64 2.19 -0.25; Al 1.46 -2.34 -0.22; Al 1.46 2.34 -0.21; Al -1.52 0.00 -2.33; Ni -2.84 0.00 -0.31; Ni -0.08 -2.05 -2.20; Ni -0.08 2.05 -2.20; Ru 2.09 -1.31 1.97; Ru 2.09 1.31 1.97; Ru -0.19 -2.65 1.92; Ru -0.19 2.66 1.92; Ru -2.50 -1.30 1.96; Ru -2.50 1.30 1.96; Ni -0.21 -4.05 -0.32; Ni 2.79 2.01 -2.27; Ni 2.79 -2.01 -2.27; Ni -2.99 2.01 -2.32; Ni -3.00 -2.01 -2.32; Ni -0.10 0.00 -4.34; Ru 0.57 -1.37 4.16; Ru 0.57 1.37 4.16; Ru -1.78 0.00 4.16; Al 4.24 1.80 -0.25; Al 4.24 -1.80 -0.25; Ru 4.36 0.00 1.88; Al -4.37 -1.86 -0.26; Al -4.37 1.86 -0.26; Al 4.21 0.00 -2.30; Al 1.38 4.05 -2.30; Al -1.57 -4.05 -2.33; Ru 2.04 4.05 1.94; Al 1.33 -2.03 -4.31; Al 1.32 2.03 -4.31; Al -4.41 0.00 -2.31; Ru 2.84 0.00 4.12; Al -1.53 2.03 -4.32; Al -1.53 -2.03 -4.32; Ru -2.43 -4.05 1.94; Ru -4.74 0.00 1.90; Ni 2.76 0.00 -4.34; Ni 3.16 4.05 -0.29; Ni -3.16 -4.05 -0.43; Ru -1.74 -2.69 4.08; Ru -1.74 2.70 4.07; Ni -2.97 0.00 -4.32; Ru 4.37 2.78 1.98; Ru 2.83 2.71 4.07; Ru 2.83 -2.71 4.07; Ru 0.53 4.05 4.08; Ru -4.04 -1.36 4.07; Ru -4.82 -2.77 1.98; Ru -4.04 1.36 4.07; Ni -0.10 -4.05 -4.30; Ru -0.23 0.00 6.25; Al 4.22 4.05 -2.39; Al 4.19 2.02 -4.34; Al 4.19 -2.02 -4.34; Ni 5.62 -2.02 -2.29; Ni 5.62 2.02 -2.29; Al -4.43 -4.05 -2.41; Al 1.32 0.00 -6.36; Al -4.41 -2.02 -4.35; Al -4.41 2.02 -4.35; Al -1.55 0.00 -6.36; Ni 2.76 4.05 -4.35; Ni -2.97 -4.05 -4.37; Ni -0.11 -2.02 -6.35; Ni -0.11 2.02 -6.35; Ru 5.12 -1.35 4.06; Ru 5.12 1.35 4.06; Ru 2.11 -1.35 6.24; Ru 2.11 1.36 6.24; Ru -0.21 -2.71 6.22; Ru -0.21 2.71 6.22; Ru -2.51 -1.36 6.23; Ru -2.51 1.36 6.23; Ni 5.55 4.05 -0.34; Ni -5.62 -4.05 -0.30; Ru -4.00 -4.05 4.06; Ni 5.61 0.00 -4.36; Ru 4.37 5.33 1.98; Ni 2.74 -2.03 -6.36; Ni 2.74 2.03 -6.36; Ni -2.97 2.03 -6.36; Ni -2.97 -2.03 -6.36; Ru -4.82 -5.32 1.97; Ru 4.37 0.00 6.16; Al 4.18 0.00 -6.37; Al 1.31 4.05 -6.35; Ru 2.06 4.05 6.18; Al -1.53 -4.05 -6.36; Al -4.40 0.00 -6.37; Ru 5.16 4.05 4.11; Ru -4.77 0.00 6.19; Ru -2.49 -4.05 6.22; Ru 4.38 2.71 6.22; Ni 5.63 4.05 -4.37; Ru -4.80 -2.71 6.22; Ni -0.12 0.00 -8.37; Ru 0.58 1.28 8.31; Ru 0.58 -1.28 8.31; Ru -1.80 0.00 8.34; Al 4.18 4.05 -6.37; Al 1.32 -2.03 -8.39; Al 1.32 2.03 -8.39; Ni 5.61 -2.03 -6.37; Ni 5.61 2.03 -6.37; Al -4.41 -4.05 -6.37; Al -1.55 -2.02 -8.38; Al -1.55 2.03 -8.38; Ni 2.76 0.00 -8.37; Ru 2.84 0.00 8.44; Ru -1.73 -2.72 8.32; Ru -1.73 2.72 8.32; Ni -2.99 0.00 -8.41; Ru 2.84 -2.78 8.31; Ru 2.84 2.78 8.31; Ni -0.10 -4.05 -8.39; Ru 0.48 4.05 8.39; Ru 4.38 5.39 6.22; Ru -4.06 1.36 8.32; Ru -4.06 -1.36 8.32; Ru -4.80 -5.39 6.21; Al 4.17 -2.02 -8.39; Al 4.17 2.03 -8.39; Ni 2.73 4.05 -8.37; Al -4.42 -2.02 -8.39; Al -4.42 2.02 -8.39; Ni -2.98 -4.05 -8.37; Ru 5.09 1.32 8.30; Ru 5.09 -1.32 8.30; Ni 5.59 0.00 -8.38; Ru -4.02 -4.05 8.31; Al 1.32 0.00 -10.34; Al -1.55 0.00 -10.39; Ni -0.12 -2.04 -10.42; Ni -0.12 2.05 -10.42; Ni 1.22 0.00 10.56; Ru 5.19 4.05 8.36; Al -0.01 2.18 10.53; Al -0.01 -2.18 10.53; Ni -1.32 0.00 10.73; Ni 5.61 4.05 -8.38; Ni 2.74 2.02 -10.45; Ni 2.74 -2.01 -10.45; Ni -2.99 -2.00 -10.42; Ni -3.00 2.00 -10.42; Al 2.89 -1.80 10.53; Al 2.89 1.80 10.53; Al -2.83 2.01 10.52; Al -2.83 -2.01 10.52; Al 4.17 0.00 -10.44; Al -1.55 -4.05 -10.38; Al 1.33 4.05 -10.44; Al -4.45 0.00 -10.45; Ni -4.16 0.00 10.57; Ni -1.52 -4.05 10.57; Ni 1.65 4.05 10.59; Ni 4.57 0.00 10.54; Al 4.16 4.05 -10.35; Al -4.43 -4.05 -10.35; Ni 5.60 -2.01 -10.45; Ni 5.60 2.02 -10.45; Ni 4.10 4.05 10.59; Al -5.66 1.89 10.52; Al -5.66 -1.89 10.52; Ni -4.29 -4.05 10.75"}, "run_times": ["relaxations with the learned potential PET-MAD, which propose the guest's sites, 3 runs (128 to 172 atoms): 52 to 338 s each on 16 vCPUs (AMD EPYC, Intel Xeon).", "r²SCAN relaxation, 12 runs (128 to 172 atoms): 86 to 1,336 s each on 8 vCPUs (AMD EPYC, AMD EPYC 9755, Intel Xeon).", "r²SCAN single point, with a search for lower electronic states, in the DFT code, 4 runs (128 to 172 atoms): 30 to 83 s each on one H200.", "PBEsol stresses of the perfect crystal, for its lattice, in the DFT code (2 atoms): 5 s on 16 vCPUs (AMD EPYC).", "PBEsol single point, with a search for lower electronic states, in the DFT code, 2 runs (128 to 172 atoms): 24 s each on one H200.", "PBEsol single point, with a search for lower electronic states, in the DFT code, 2 runs (128 to 172 atoms): 56 to 765 s each on 16 vCPUs (AMD EPYC).", "RPBE stresses of the perfect crystal, for its lattice, in the DFT code (2 atoms): 7 s on 16 vCPUs (AMD EPYC).", "RPBE single point, with a search for lower electronic states, in the DFT code, 2 runs (128 to 172 atoms): 24 to 29 s each on one H200.", "RPBE single point, with a search for lower electronic states, in the DFT code, 2 runs (128 to 172 atoms): 88 to 796 s each on 16 vCPUs (AMD EPYC).", "r²SCAN single point, with a search for lower electronic states, in the DFT code, 7 runs (172 atoms): 1,044 to 3,163 s each on 16 vCPUs (AMD EPYC, Intel Xeon).", "r²SCAN single point, with a search for lower electronic states, in the DFT code, in which at least one calculation stopped for want of memory (172 atoms): 2,342 s on 16 vCPUs (Intel Xeon).", "r²SCAN single point, with a search for lower electronic states, in the DFT code, 4 runs (172 atoms): 82 to 109 s each on one H100.", "PBEsol single point, with a search for lower electronic states, in the DFT code, 3 runs (172 atoms): 33 to 44 s each on one H100.", "RPBE single point, with a search for lower electronic states, in the DFT code, 3 runs (172 atoms): 32 to 43 s each on one H100.", "r²SCAN relaxation (172 atoms): 15 s on one H200.", "r²SCAN relaxation, 5 runs (172 atoms): 17 to 29 s each on one H100."]}